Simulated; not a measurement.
{"formula": "IOCl", "space_group": "P2_1/c", "property": "effective masses", "method": {"name": "r²SCAN+rVV10 without spin–orbit coupling or phonons, as the bare bands' conductivity masses, averaged over each edge's carriers at 300 K", "program": "The DFT code and BoltzTraP2 26.3.1", "known_error": "In our tests against HSE06 with spin–orbit coupling, r²SCAN's mean masses were 8% off for the electrons of 12 semiconductors and 13% off for the holes of nine, which were mostly too light."}, "notes": ["A carrier's mass is the harmonic mean over directions.", "The distance to the next band is the least at one k-point, among the states within 0.1 eV of the edge.", "Spin–orbit coupling on its heavy atoms can change the masses markedly.", "Coordinates of k are in the reciprocal axes of the conventional cell.", "The remaining notes are on the crystal's structure and ground state.", "The gap of a halide in r²SCAN+rVV10 is typically 25 to 35% too narrow, by our tests.", "With spin–orbit coupling a gap in r²SCAN+rVV10 is usually too narrow, so it needn't be nearer the real one than the gap without."], "values": {"electron_mass_mₑ": 1.0, "electron_masses_by_direction_mₑ": {"at 7° from a": 0.68, "along b": 0.99, "at 7° from the normal to the ab plane": 2.3}, "electron_density_of_states_mass_mₑ": 1.2, "effective_density_of_conduction_states_at_300_K_per_cm3": 3.4e+19, "conduction_bottom_at": "zone-boundary point k = (0.5, 0, 0)", "distance_to_the_next_conduction_band_eV": 0.01, "hole_mass_mₑ": 2.6, "hole_masses_by_direction_mₑ": {"along b": 1.9, "at 13° from a": 2.5, "at 13° from the normal to the ab plane": 4.6}, "hole_density_of_states_mass_mₑ": 7.6, "effective_density_of_valence_states_at_300_K_per_cm3": 5.3e+20, "valence_top_at": "near k = (0.37, 0.45, −0.3)", "distance_to_the_next_valence_band_eV": 0.0}, "structure": {"cell": {"a": 7.796, "b": 4.781, "c": 8.702, "beta": 116.99}, "sites": [["I", "4e", 0.1899, 0.0976, 0.3644], ["Cl", "4e", 0.3904, 0.7414, 0.5838], ["O", "4e", 0.0361, 0.1042, 0.6682]], "relaxed_in": "r²SCAN+rVV10", "starting_structure": "a calculated one from the Alexandria database"}, "ground_state": {"method": "r²SCAN+rVV10", "program": "dft", "energy_above_hull_meV_per_atom": 80, "magnetic_order": "none"}, "run_times": {"this_property": ["r²SCAN+rVV10 single point with band energies, 6 runs (12 atoms, 36 k-points): from 9 s (bands at 56 k-points) to 24 s (bands at 320 k-points) on 16 vCPUs (Intel Xeon), summing to 93 s.", "r²SCAN+rVV10 single point with band energies (12 atoms, 36 k-points, bands at 1 k-point): 17 s on 4 vCPUs (Intel Xeon).", "BoltzTraP2, band interpolation and Boltzmann transport (12 atoms, 6 bands, 754 irreducible k-points): 25 s on 4 vCPUs (Intel Xeon).", "Together these used 28 vCPU-minutes."]}}